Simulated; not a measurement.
{"formula": "Ca3Co2O6", "space_group": "C2/c", "property": "Raman spectrum", "method": {"name": "harmonic modes at Γ, from force constants by displacements in r²SCAN+U", "program": "The DFT code, with our own scripts for the modes and their symmetries", "known_error": "In our tests on 11 magnets with a gap, ten of them with a U, half of 62 measured Raman lines were met within 1.2%, and nine in ten within 3.8%."}, "notes": ["Only a few kinds of bond are examined in naming a mode's motion, so it may also stretch others.", "Scattering by magnons is left out.", "Wavevectors q are in the reciprocal axes of the conventional cell.", "The remaining notes are on the crystal's structure and ground state.", "In our tests on oxides, the gap in r²SCAN with a U missed measured ones by 0.5 eV on average, and was about as often too wide as too narrow.", "r²SCAN+U can choose the wrong magnetic order, or give one to a crystal that really has none.", "With a U, an order of the d orbitals can distort a crystal far more than it really does."], "caution": "Some of these results are doubtful; see the notes after them.", "values": {"lines_allowed_by_symmetry": 30, "strongest_line_cm-1": null, "strongest_line_percent_of_area": null, "strongest_line_efficiency_1e-9_per_cm_per_sr": null, "total_efficiency_1e-9_per_cm_per_sr": null, "lines": [{"frequency_cm-1": 53, "symmetry": "Bg", "kinetic_energy_and_motion": "Co 48%, Ca 34%, O 18%"}, {"frequency_cm-1": 150, "symmetry": "Ag", "kinetic_energy_and_motion": "Co 60%, Ca 21%, O 18%"}, {"frequency_cm-1": 168, "symmetry": "Bg", "kinetic_energy_and_motion": "Ca 85%"}, {"frequency_cm-1": 183, "symmetry": "Bg", "kinetic_energy_and_motion": "Ca 71%, O 20%"}, {"frequency_cm-1": 183, "symmetry": "Ag", "kinetic_energy_and_motion": "Ca 96%"}, {"frequency_cm-1": 193, "symmetry": "Ag", "kinetic_energy_and_motion": "Ca 88%"}, {"frequency_cm-1": 204, "symmetry": "Bg", "kinetic_energy_and_motion": "O 45%, Ca 36%, Co 19%"}, {"frequency_cm-1": 221, "symmetry": "Ag", "kinetic_energy_and_motion": "O 54%, Ca 41%"}, {"frequency_cm-1": 225, "symmetry": "Bg", "kinetic_energy_and_motion": "O 87%"}, {"frequency_cm-1": 229, "symmetry": "Bg", "kinetic_energy_and_motion": "Ca 51%, Co 33%, O 15%"}, {"frequency_cm-1": 239, "symmetry": "Ag", "kinetic_energy_and_motion": "O 63%, Ca 37%"}, {"frequency_cm-1": 253, "symmetry": "Bg", "kinetic_energy_and_motion": "Ca 85%"}, {"frequency_cm-1": 263, "symmetry": "Ag", "kinetic_energy_and_motion": "O 55%, Ca 42%"}, {"frequency_cm-1": 277, "symmetry": "Bg", "kinetic_energy_and_motion": "O 66%, Ca 24%; stretches Co–O"}, {"frequency_cm-1": 280, "symmetry": "Ag", "kinetic_energy_and_motion": "O 78%, Ca 20%"}, {"frequency_cm-1": 306, "symmetry": "Bg", "kinetic_energy_and_motion": "O 40%, Ca 36%, Co 25%"}, {"frequency_cm-1": 323, "symmetry": "Bg", "kinetic_energy_and_motion": "Ca 59%, O 24%, Co 17%"}, {"frequency_cm-1": 334, "symmetry": "Ag", "kinetic_energy_and_motion": "Ca 50%, O 27%, Co 23%"}, {"frequency_cm-1": 397, "symmetry": "Ag", "kinetic_energy_and_motion": "O 96%"}, {"frequency_cm-1": 397, "symmetry": "Bg", "kinetic_energy_and_motion": "O 93%"}, {"frequency_cm-1": 430, "symmetry": "Bg", "kinetic_energy_and_motion": "O 94%; stretches Co–O"}, {"frequency_cm-1": 442, "symmetry": "Ag", "kinetic_energy_and_motion": "O 100%"}, {"frequency_cm-1": 449, "symmetry": "Bg", "kinetic_energy_and_motion": "O 85%; stretches Co–O"}, {"frequency_cm-1": 514, "symmetry": "Ag", "kinetic_energy_and_motion": "O 100%; stretches Co–O"}, {"frequency_cm-1": 548, "symmetry": "Bg", "kinetic_energy_and_motion": "O 100%; stretches Co–O"}, {"frequency_cm-1": 550, "symmetry": "Ag", "kinetic_energy_and_motion": "O 99%; stretches Co–O"}, {"frequency_cm-1": 582, "symmetry": "Ag", "kinetic_energy_and_motion": "O 99%; stretches Co–O"}, {"frequency_cm-1": 586, "symmetry": "Bg", "kinetic_energy_and_motion": "O 99%; stretches Co–O"}, {"frequency_cm-1": 625, "symmetry": "Bg", "kinetic_energy_and_motion": "O 99%; stretches Co–O"}, {"frequency_cm-1": 657, "symmetry": "Ag", "kinetic_energy_and_motion": "O 100%; stretches Co–O"}], "optical_modes_by_where_symmetry_allows_them": {"Raman": "14Ag + 16Bg", "infrared": "16Au + 17Bu"}}, "structure": {"cell": {"a": 8.659, "b": 9.025, "c": 6.297, "beta": 93.5}, "sites": [["Ca", "4e", 0, 0.1214, 0.25], ["Ca", "8f", 0.1809, 0.4363, 0.3822], ["Co", "4c", 0.25, 0.25, 0], ["Co", "4e", 0, 0.7567, 0.25], ["O", "8f", 0.0617, 0.3507, 0.0436], ["O", "8f", 0.1235, 0.085, 0.9117], ["O", "8f", 0.219, 0.3132, 0.7107]], "relaxed_in": "r²SCAN+U (U = 2.3 eV on Co)", "starting_structure": "a calculated one from the Materials Project"}, "ground_state": {"method": "r²SCAN+U", "program": "dft", "energy_above_hull_meV_per_atom": 30, "magnetic_order": "antiferromagnetic", "kind_of_order_is_decided_in_this_method": false}, "notes_on_the_results": {"notes": ["The lines' areas aren't calculated. The DFT code gives a magnet's only in a GGA, and in PBEsol without a U this one has no gap, or almost none.", "Its harmonic spectrum, by frozen waves, has a mode of 63i cm⁻¹ at the zone-boundary point q = (1, 0, 0), so the crystal may distort at 0 K, and all of this is for the undistorted structure.", "The remaining notes are on the crystal's structure and ground state.", "The crystal's relaxation began in space group R-3c with 22 atoms in the primitive cell, and didn't keep that symmetry."]}, "run_times": {"this_property": ["r²SCAN+U finite-difference Γ-point phonons with their ground state (44 atoms, 36 k-points, spin-polarised): 80 min on 16 vCPUs (AMD EPYC).", "PBEsol single point (44 atoms, 24 k-points, spin-polarised): 16 s on 16 vCPUs (Intel Xeon).", "Together these used 21 vCPU-hours."]}}